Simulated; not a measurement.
{"formula": "C12H14I6N2", "space_group": "P-1", "property": "band gap", "method": {"name": "HSE06, without phonons or spin–orbit coupling, but for the values that name the coupling", "program": "dft", "known_error": ""}, "notes": ["The change that spin–orbit coupling makes to the gap is from HSE06 made self-consistent with it.", "Coordinates of k are in the reciprocal axes of the conventional cell."], "caution": "The crystal's structure or ground state is in some doubt; see the notes after the results.", "values": {"band_gap_eV": 1.93, "gap_type": "indirect", "valence_top_at": "zone-boundary point k = (0, 0.5, 0)", "conduction_bottom_at": "zone-boundary point k = (0, 0.5, −0.5)", "least_direct_gap_eV": 2.03, "least_direct_gap_at": "zone-boundary point k = (0, 0.5, −0.5)", "band_gap_with_spin_orbit_eV": 1.69, "least_direct_gap_with_spin_orbit_eV": 1.78}, "structure": {"cell": {"a": 7.592, "b": 7.626, "c": 9.363, "alpha": 94.34, "beta": 85.97, "gamma": 107.68}, "sites": [["C", "2i", 0.0199, 0.0408, 0.4297], ["C", "2i", 0.0774, 0.9117, 0.7995], ["C", "2i", 0.1162, 0.9956, 0.6713], ["C", "2i", 0.13, 0.2995, 0.0352], ["C", "2i", 0.1949, 0.1581, 0.3919], ["C", "2i", 0.2281, 0.2356, 0.2609], ["H", "2i", 0.0145, 0.2421, 0.9661], ["H", "2i", 0.1806, 0.9306, 0.878], ["H", "2i", 0.1455, 0.4449, 0.0626], ["H", "2i", 0.2553, 0.0852, 0.6518], ["H", "2i", 0.3092, 0.1924, 0.4619], ["H", "2i", 0.2582, 0.2858, -0.0177], ["H", "2i", 0.3623, 0.326, 0.2274], ["N", "2i", 0.0929, 0.2014, 0.1681], ["I", "2i", 0.2408, 0.5338, 0.709], ["I", "2i", 0.3139, 0.6948, 0.4276], ["I", "2i", 0.3958, 0.838, 0.1395]], "relaxed_in": "r²SCAN+rVV10", "starting_structure": "a measured one from the Crystallography Open Database"}, "ground_state": {"method": "r²SCAN+rVV10", "program": "dft", "energy_above_hull_meV_per_atom": 155, "band_gap_eV": 1.3, "band_gap_with_spin_orbit_eV": 1.09, "magnetic_order": "none"}, "notes_on_the_results": {"notes": ["The remaining notes are on the crystal's structure and ground state.", "The crystal's relaxation moved far from the starting structure.", "Its volume ends 5% smaller than in the measured structure from which it began. The calculation leaves out thermal and zero-point expansion."]}, "run_times": {"this_property": ["HSE06 single point with band energies (34 atoms, 32 k-points, bands at 5 k-points): 54 s on 32 vCPUs (Intel Xeon).", "HSE06 single point with band energies (34 atoms, 8 k-points, bands at 1 k-point): 20 s on 16 vCPUs (Intel Xeon).", "HSE06+SOC single point with band energies (34 atoms, 8 k-points, bands at 1 k-point): 58 s on 32 vCPUs (Intel Xeon).", "Together these used 65 vCPU-minutes."]}}